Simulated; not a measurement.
{"formula": "K2TiTeO6", "space_group": "R3", "property": "electric field gradients and quadrupole couplings", "method": {"name": "r²SCAN", "program": "dft", "known_error": "In our tests on 74 crystals, 83 quadrupole couplings of various elements lay typically 10% from the measured ones, and within 25% four times in five, though small ones can be far off."}, "notes": ["The gradients are for atoms at rest. Vzz is the tensor's principal value of largest size. A coupling is the size of eQVzz/h, for the isotope's tabulated quadrupole moment Q (Stone, IAEA, INDC(NDS)-0833, 2021). A site's number counts its element's sites in the structure's order.", "Spin–orbit coupling is left out, which can move the gradients at and beside Te. In our tests it moved some heavy elements' by next to nothing, and Bi's in Bi₂Se₃ by over half.", "The remaining notes are on the crystal's structure and ground state.", "The gap in r²SCAN is typically 20 to 30% too narrow, by our tests."], "values": {"sites": {"K1": {"Vzz_1e21_V_per_m2": -2.02, "asymmetry": 0.0, "isotope": "39K", "quadrupole_coupling_size_MHz": 2.95, "highest_NQR_line_MHz": 1.47}, "K2": {"Vzz_1e21_V_per_m2": -2.47, "asymmetry": 0.0, "isotope": "39K", "quadrupole_coupling_size_MHz": 3.6, "highest_NQR_line_MHz": 1.8}, "Ti": {"Vzz_1e21_V_per_m2": 1.0, "asymmetry": 0.0, "Vzz_axis": "along c", "isotope": "49Ti", "quadrupole_coupling_size_MHz": 5.94, "highest_NQR_line_MHz": 1.27}, "Te": {"Vzz_1e21_V_per_m2": -0.47, "asymmetry": 0.0}, "O1": {"Vzz_1e21_V_per_m2": 10.1, "asymmetry": 0.1, "isotope": "17O", "quadrupole_coupling_size_MHz": 6.23, "highest_NQR_line_MHz": 1.87}, "O2": {"Vzz_1e21_V_per_m2": 8.87, "asymmetry": 0.04, "isotope": "17O", "quadrupole_coupling_size_MHz": 5.49, "highest_NQR_line_MHz": 1.65}}}, "structure": {"cell": {"a": 5.314, "c": 18.07}, "sites": [["K", "3a", 0, 0, 0], ["K", "3a", 0, 0, 0.2816], ["Ti", "3a", 0, 0, 0.4779], ["Te", "3a", 0, 0, 0.8022], ["O", "9b", -0.0003, 0.407, 0.0771], ["O", "9b", 0.074, 0.7296, 0.5334]], "relaxed_in": "r²SCAN", "starting_structure": "a calculated one, made by putting other elements into a structure from the Materials Project or the Crystallography Open Database and relaxing it with the learned potential PET-OMat"}, "ground_state": {"method": "r²SCAN", "program": "dft", "energy_above_hull_meV_per_atom": 0, "magnetic_order": "none"}, "run_times": {"this_property": ["r²SCAN single point with electric field gradients (10 atoms, 245 k-points): 14 s on 4 vCPUs (Intel Xeon)."]}}